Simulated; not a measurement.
{"formula": "Zn", "space_group": "P6_3/mmc", "property": "relaxed structure and ground state", "method": {"name": "r²SCAN+D3", "program": "dft", "in_general": "The crystal is relaxed with density functional theory in a plane-wave PAW code, using r²SCAN+D3, with spin. That is r²SCAN, a meta-GGA functional, with the D3(BJ) correction for dispersion forces. DFT starts from a learned potential's guess (PET-MAD or PET-OMat) where that lies near the starting structure, and from the starting structure too where the guess goes far. A few collinear magnetic orders are tried wherever a moment survives, and the relaxation keeps the starting symmetry unless such an order lowers it. All this is at 0 K, for perfectly ordered crystals, without zero-point energy, spin–orbit coupling or a Hubbard U. D3 adds an attraction between pairs of atoms, whose strength goes by their elements and their numbers of neighbours. It is used with Becke–Johnson damping and without its three-body term. D4 has one, but its pair terms differ too, since they depend on charges and have other fitted numbers. In the binding between layers, chains or molecules, that difference outweighed the triples in about half of 38 crystals that we compared. For some elements the pairs' strength can change abruptly with the number of neighbours, which put steps of up to 75 meV per atom in the energies of their measured crystals as we scaled the cells. Such steps turned up with Cr, Mn, Fe, Co, Ni, Ge, Mo, Tc, Ru, Pd, In, Sn, W, Re, Tl and Pb, though seldom with some of them."}, "structure": {"cell": {"a": 2.61, "c": 4.721}, "sites": [["Zn", "2c", "1/3", "2/3", 0.25]], "relaxed_in": "r²SCAN+D3", "starting_structure": "a measured one from the Crystallography Open Database", "before_relaxation": {"space_group": "P6_3/mmc", "cell": {"a": 2.665, "c": 4.947}, "sites": [["Zn", "2c", "1/3", "2/3", 0.25]]}}, "values": {"volume_Å3_per_atom": 13.93, "density_g_per_cm3": 7.79, "formation_energy_eV_per_atom": 0.0, "band_gap_eV": 0.0, "magnetic_order": "none"}, "measured": ["Measured at an unlisted temperature: a = 2.665 Å and c = 4.947 Å (Wyckoff, Crystal Structures, volume 1, 1963; COD 9008522). The relaxed volume is 8.5% smaller."], "notes_on_the_results": {"notes": ["Relaxed Zn: space group P6_3/mmc, 2 atoms in the primitive cell, 13.93 Å³ per atom, 7.79 g/cm³", "Neighbours: Zn has 12 Zn (6 at 2.61 and 6 at 2.80 Å) [anticuboctahedron].", "DFT ends in this structure both from the starting structure and from a learned potential's guess.", "Formation energy: 0.000 eV per atom, from hcp Zn (space group P6_3/mmc).", "Magnetism: no moments. No lower state came from starting with parallel spins.", "Band gap (r²SCAN+D3): none, so it is a metal. The density of states at the Fermi level, averaged over about 0.1 eV, is 0.18 per eV per atom."]}, "run_times": {"this_calculation": ["r²SCAN+D3 single point, 4 runs (2 atoms): from 2 s (405 k-points, spin-polarised) to 5 s (2,304 k-points, spin-polarised, light settings) on 4 vCPUs (AMD EPYC), summing to 11 s.", "r²SCAN+D3 relaxation, 5 runs (2 atoms): from 2 s (1,568 k-points, 2 steps) to 18 s (3,610 k-points, 11 steps) on 4 vCPUs (AMD EPYC), summing to 50 s.", "r²SCAN+D3 single point with band energies (2 atoms, 2,025 k-points, bands at 540 k-points): 3 s on 4 vCPUs (AMD EPYC).", "s-dftd3, D3 dispersion energies at several volumes (2 atoms): 1 s on 4 vCPUs (AMD EPYC).", "Together these used 4.3 vCPU-minutes."]}}